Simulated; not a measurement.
{"formula": "MoSi", "space_group": "Pnma", "property": "orbital make-up of the electronic states", "method": {"name": "r²SCAN, with Löwdin's projections of the states", "program": "our DFT code", "known_error": "In our tests on 61 crystals, our DFT code and VASP agreed within 0.05 eV on a centre and 1 point on a share nine times in ten, but another choice of orbitals often changes a share by 10 to 60% of itself, and typically moves a centre by 0.1 eV, or by 0.3 for an early metal's d and 0.7 for a metal's p."}, "notes": ["Our DFT code projects the states on free atoms' orbitals, made orthogonal by Löwdin's method, and our own script averages over energy, so counts and shares are approximate.", "A shell's centre is the mean energy of the middle 80% of its filled states, over all its element's atoms, and its marks are the means around their 10% and 90% points. Its count includes its share of the bonds, so a formally empty shell has one too.", "Energies are from the Fermi level, and states are counted down to −17 eV. A shell may have gaps between its marks, so its centre is a mean and needn't be a level. Weight in a distant band can pull a mark far out, and the centre too.", "Densities of states are of both spins, and are converged to about 5%, except beside narrow peaks and in dips. Those at the Fermi level are averaged over about 0.1 eV, so beside a steep edge they take in its tail.", "The rest of the states lies in shells that aren't named, such as most elements' outer s, or in no orbital, as between the atoms. Most metals' empty p shells aren't projected on, so their neighbours' counts and shares take in part of that weight."], "caution": "The crystal's structure or ground state is in some doubt; see the notes after the results.", "structure": {"cell": {"a": 5.732, "b": 4.14, "c": 4.716}, "sites": [["Mo", "4c", 0.1788, 0.25, 0.1496], ["Si", "4c", 0.0485, 0.25, 0.6583]], "relaxed_in": "r²SCAN", "starting_structure": "a calculated one from the Alexandria database"}, "values": {"filled_shells": {"Mo 4d": {"electrons_per_atom": 5.6, "centre_eV": -2.82, "lower_mark_eV": -6.7, "upper_mark_eV": -0.7}, "Si 3p": {"electrons_per_atom": 2.6, "centre_eV": -4.51, "lower_mark_eV": -8.3, "upper_mark_eV": -1.9}}, "states_at_the_fermi_level_per_eV_per_atom": 0.11, "mean_states_per_eV_per_atom_in_ranges_from_the_fermi_level": {"−1.5 to 0 eV": 0.61, "−0.3 to 0 eV": 0.11, "0 to 0.3 eV": 0.17, "0 to 1.5 eV": 0.61}, "shares_at_the_fermi_level_percent": {"Mo 4d": 83, "Si 3p": 13, "the rest": 3}, "states_at_the_fermi_level_per_eV_per_atom_of_its_element": {"Mo 4d": 0.18, "Si 3p": 0.029}}, "ground_state": {"method": "r²SCAN", "program": "our DFT code", "energy_above_hull_meV_per_atom": 86, "magnetic_order": "none"}, "notes_on_the_results": {"notes": ["Within 1.5 eV of the Fermi level the density of states, per eV and atom and averaged over about 0.1 eV, is highest (1.16) at +1.00 eV. It stays above half of that from +0.63 to +1.33 eV. Within 1.5 eV of the Fermi level it is lowest (0.090) at −0.05 eV.", "The remaining notes are on the crystal's structure and ground state.", "Another structure of this formula, one from Alexandria in space group P4/nmm, lies 29 meV per atom below the crystal."]}, "run_times": {"this_property": ["Our DFT code, r²SCAN single point with density of states (8 atoms, 432 k-points, 2,688-point k-mesh for the density of states): 14 s on 16 vCPUs (AMD EPYC)."]}}